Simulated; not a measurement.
{"series": "Dopants on 6.25% of the In sites of InAs (1.1×10²¹ cm⁻³)", "what_changes": "the dopant", "about": "These values are gathered from the members' own records, and the series may have further members that aren't given here. A pair of members is compared in the methods that have both. The methods disagree on it if two put it in opposite orders, each by more than any stated margin, and it's otherwise too close to tell if one is within that margin. Signs are counted likewise. A percentage is null where the mean size is within the margin. Agreement between methods doesn't show that they're right.", "quantities": [{"quantity": "free electrons for each dopant, with holes negative", "methods_and_checks": ["Plane-wave PAW calculations in VASP 6.6.1 (our patched build) of ordered supercells with the undoped lattice, on r²SCAN's structures (with rVV10 in a layered host), with no spin–orbit coupling. Our own script unfolds their bands onto the host's."], "agreement": {"margin": 0.15, "all methods": {"on_each_pair's_order": {"agree": 72, "disagree": 0, "too_close_to_tell": 33}}, "r²SCAN against HSE06": {"on_each_pair's_order": {"agree": 72, "disagree": 0, "too_close_to_tell": 33}, "mean_difference": 0.0, "mean_absolute_difference_as_percent_of_the_mean_size": 0.0}, "TASK against HSE06": {"on_each_pair's_order": {"agree": 72, "disagree": 0, "too_close_to_tell": 33}, "mean_difference": 0.0, "mean_absolute_difference_as_percent_of_the_mean_size": 0.0}, "LAK against HSE06": {"on_each_pair's_order": {"agree": 72, "disagree": 0, "too_close_to_tell": 33}, "mean_difference": 0.0, "mean_absolute_difference_as_percent_of_the_mean_size": 0.0}}}, {"quantity": "the change in the gap between the host's band edges, at the undoped lattice, in eV", "methods_and_checks": ["Plane-wave PAW calculations in VASP 6.6.1 (our patched build) of ordered supercells with the undoped lattice, on r²SCAN's structures (with rVV10 in a layered host), with no spin–orbit coupling. Our own script unfolds their bands onto the host's. None of these functionals has the carriers' dynamical screening, which narrows a real doped crystal's gap, and only the hybrid has part of their exchange. The gap's narrowing by carriers missed our check: for Si in β-Ga₂O₃ and Zn in GaAs, HSE06 gave only about 12% of that inferred from measurements, and the meta-GGAs about 5%. For 11 isovalent dopants in tetrahedral hosts and In₂O₃, HSE06's change of gap, with the lattice free, always had the measured sign, and a median error of 0.02 eV, or 18% (15 to 34% in the meta-GGAs). It missed our check on the differences between one host's dopants. The array's shape matters. For 147 dopants in two shapes of cell, scaled to one concentration, r²SCAN's change of gap differed by a median of 0.012 eV (28% of it), and for one in ten by over 0.04 eV, or more than its own size. The edges are the host's own, at Γ and at Γ, and each is the mean of any states that the dopant splits, at one k-point of the cell. Its own states, a split-off one or another valley may lie further into the gap."], "agreement": {"margin": 0.01, "all methods": {"on_each_pair's_order": {"agree": 110, "disagree": 4, "too_close_to_tell": 6}}, "r²SCAN against HSE06": {"on_each_pair's_order": {"agree": 110, "disagree": 1, "too_close_to_tell": 9}, "mean_difference": 0.0216, "mean_absolute_difference_as_percent_of_the_mean_size": 14.7}, "TASK against HSE06": {"on_each_pair's_order": {"agree": 98, "disagree": 2, "too_close_to_tell": 5}, "mean_difference": 0.00807, "mean_absolute_difference_as_percent_of_the_mean_size": 19.5}, "LAK against HSE06": {"on_each_pair's_order": {"agree": 98, "disagree": 2, "too_close_to_tell": 5}, "mean_difference": -0.00693, "mean_absolute_difference_as_percent_of_the_mean_size": 11.3}}}, {"quantity": "the change in the gap once the lattice is free, in eV", "methods_and_checks": ["Plane-wave PAW calculations in VASP 6.6.1 (our patched build) of ordered supercells with the undoped lattice, on r²SCAN's structures (with rVV10 in a layered host), with no spin–orbit coupling. Our own script unfolds their bands onto the host's. None of these functionals has the carriers' dynamical screening, which narrows a real doped crystal's gap, and only the hybrid has part of their exchange. The gap's narrowing by carriers missed our check: for Si in β-Ga₂O₃ and Zn in GaAs, HSE06 gave only about 12% of that inferred from measurements, and the meta-GGAs about 5%. For 11 isovalent dopants in tetrahedral hosts and In₂O₃, HSE06's change of gap, with the lattice free, always had the measured sign, and a median error of 0.02 eV, or 18% (15 to 34% in the meta-GGAs). It missed our check on the differences between one host's dopants. The array's shape matters. For 147 dopants in two shapes of cell, scaled to one concentration, r²SCAN's change of gap differed by a median of 0.012 eV (28% of it), and for one in ten by over 0.04 eV, or more than its own size. The edges are the host's own, at Γ and at Γ, and each is the mean of any states that the dopant splits, at one k-point of the cell. Its own states, a split-off one or another valley may lie further into the gap. To that is added the undoped host's change of gap, in r²SCAN, under the strain that would free the doped cell."], "agreement": {"margin": 0.01, "all methods": {"on_each_pair's_order": {"agree": 113, "disagree": 1, "too_close_to_tell": 6}}, "r²SCAN against HSE06": {"on_each_pair's_order": {"agree": 115, "disagree": 0, "too_close_to_tell": 5}, "mean_difference": 0.0216, "mean_absolute_difference_as_percent_of_the_mean_size": 14.1}, "TASK against HSE06": {"on_each_pair's_order": {"agree": 99, "disagree": 1, "too_close_to_tell": 5}, "mean_difference": 0.00813, "mean_absolute_difference_as_percent_of_the_mean_size": 19.5}, "LAK against HSE06": {"on_each_pair's_order": {"agree": 99, "disagree": 1, "too_close_to_tell": 5}, "mean_difference": -0.0068, "mean_absolute_difference_as_percent_of_the_mean_size": 11.3}}}, {"quantity": "the Fermi level's depth into the valence band, in eV", "methods_and_checks": ["Plane-wave PAW calculations in VASP 6.6.1 (our patched build) of ordered supercells with the undoped lattice, on r²SCAN's structures (with rVV10 in a layered host), with no spin–orbit coupling. Our own script unfolds their bands onto the host's. The rise of the absorption edge, or of the Fermi level over the valence edge, missed our check: for 10 donors in oxides and GaN, HSE06's was always above the measured one, by a median of 0.24 eV, or 82%, and the meta-GGAs' by 0.23 to 0.29 eV. It had the right order in 39 of the 41 pairs of one lab's samples that differ by over 0.05 eV. Between two shapes of cell, for 120 donors and acceptors in r²SCAN, the dopant's effect on the Fermi level differed by a median of 0.006 eV (2% of its depth), and for one in ten by over 0.04 eV (9%). Its effect on the mass differed by under 4% of the mass for nine in ten."], "agreement": {"margin": 0.03, "all methods": {"on_each_pair's_order": {"agree": 4, "disagree": 0, "too_close_to_tell": 11}}, "r²SCAN against HSE06": {"on_each_pair's_order": {"agree": 4, "disagree": 0, "too_close_to_tell": 11}, "mean_difference": -0.0192, "mean_absolute_difference_as_percent_of_the_mean_size": 6.9}, "TASK against HSE06": {"on_each_pair's_order": {"agree": 4, "disagree": 0, "too_close_to_tell": 11}, "mean_difference": -0.0112, "mean_absolute_difference_as_percent_of_the_mean_size": 4.0}, "LAK against HSE06": {"on_each_pair's_order": {"agree": 4, "disagree": 0, "too_close_to_tell": 11}, "mean_difference": -0.0287, "mean_absolute_difference_as_percent_of_the_mean_size": 10.4}}}, {"quantity": "the holes' optical mass, in free electron masses", "methods_and_checks": ["Plane-wave PAW calculations in VASP 6.6.1 (our patched build) of ordered supercells with the undoped lattice, on r²SCAN's structures (with rVV10 in a layered host), with no spin–orbit coupling. Our own script unfolds their bands onto the host's. The masses missed our check against measured plasma energies: for 10 pairs of host and dopant, HSE06's median error was 32%, and the meta-GGAs' 19 to 34%. In HSE06, Mo in In₂O₃ got no mass, and counts as a miss. P in Ge was within 1%, Sn in In₂O₃ about 10% too light, C in GaAs 45% too heavy, and Nb in SrTiO₃ 65% too light. Two labs' masses for Al in ZnO themselves differ by a factor of 1.8. Between two shapes of cell, for 120 donors and acceptors in r²SCAN, the dopant's effect on the Fermi level differed by a median of 0.006 eV (2% of its depth), and for one in ten by over 0.04 eV (9%). Its effect on the mass differed by under 4% of the mass for nine in ten."], "agreement": {"margin": 0.05, "all methods": {"on_each_pair's_order": {"agree": 5, "disagree": 0, "too_close_to_tell": 10}}, "r²SCAN against HSE06": {"on_each_pair's_order": {"agree": 5, "disagree": 0, "too_close_to_tell": 10}, "mean_difference": 0.0322, "mean_absolute_difference_as_percent_of_the_mean_size": 6.5}, "TASK against HSE06": {"on_each_pair's_order": {"agree": 5, "disagree": 0, "too_close_to_tell": 10}, "mean_difference": 0.0192, "mean_absolute_difference_as_percent_of_the_mean_size": 3.9}, "LAK against HSE06": {"on_each_pair's_order": {"agree": 5, "disagree": 0, "too_close_to_tell": 10}, "mean_difference": 0.0502, "mean_absolute_difference_as_percent_of_the_mean_size": 10.2}}}, {"quantity": "the holes' optical mass over that of the undoped host's rigid bands with as many, less one, in %", "methods_and_checks": ["Plane-wave PAW calculations in VASP 6.6.1 (our patched build) of ordered supercells with the undoped lattice, on r²SCAN's structures (with rVV10 in a layered host), with no spin–orbit coupling. Our own script unfolds their bands onto the host's. Between two shapes of cell, for 120 donors and acceptors in r²SCAN, the dopant's effect on the Fermi level differed by a median of 0.006 eV (2% of its depth), and for one in ten by over 0.04 eV (9%). Its effect on the mass differed by under 4% of the mass for nine in ten."], "agreement": {"margin": 8.0, "all methods": {"on_each_pair's_order": {"agree": 5, "disagree": 0, "too_close_to_tell": 10}}, "r²SCAN against HSE06": {"on_each_pair's_order": {"agree": 5, "disagree": 0, "too_close_to_tell": 10}, "mean_difference": 2.33, "mean_absolute_difference_as_percent_of_the_mean_size": null}, "TASK against HSE06": {"on_each_pair's_order": {"agree": 5, "disagree": 0, "too_close_to_tell": 10}, "mean_difference": 2.33, "mean_absolute_difference_as_percent_of_the_mean_size": null}, "LAK against HSE06": {"on_each_pair's_order": {"agree": 5, "disagree": 0, "too_close_to_tell": 10}, "mean_difference": 2.0, "mean_absolute_difference_as_percent_of_the_mean_size": null}}}, {"quantity": "the rise of the vertical absorption edge with holes, at the undoped lattice, in eV", "methods_and_checks": ["Plane-wave PAW calculations in VASP 6.6.1 (our patched build) of ordered supercells with the undoped lattice, on r²SCAN's structures (with rVV10 in a layered host), with no spin–orbit coupling. Our own script unfolds their bands onto the host's. None of these functionals has the carriers' dynamical screening, which narrows a real doped crystal's gap, and only the hybrid has part of their exchange. The rise of the absorption edge, or of the Fermi level over the valence edge, missed our check: for 10 donors in oxides and GaN, HSE06's was always above the measured one, by a median of 0.24 eV, or 82%, and the meta-GGAs' by 0.23 to 0.29 eV. It had the right order in 39 of the 41 pairs of one lab's samples that differ by over 0.05 eV."], "agreement": {"margin": 0.03, "all methods": {"on_each_pair's_order": {"agree": 14, "disagree": 0, "too_close_to_tell": 1}}, "r²SCAN against HSE06": {"on_each_pair's_order": {"agree": 14, "disagree": 0, "too_close_to_tell": 1}, "mean_difference": 0.00467, "mean_absolute_difference_as_percent_of_the_mean_size": 1.3}, "TASK against HSE06": {"on_each_pair's_order": {"agree": 14, "disagree": 0, "too_close_to_tell": 1}, "mean_difference": 0.0025, "mean_absolute_difference_as_percent_of_the_mean_size": 2.8}, "LAK against HSE06": {"on_each_pair's_order": {"agree": 14, "disagree": 0, "too_close_to_tell": 1}, "mean_difference": -0.0582, "mean_absolute_difference_as_percent_of_the_mean_size": 10.0}}}, {"quantity": "the lattice's mean linear strain over the dopants' density, in Å³", "methods_and_checks": [{"for": ["Be", "B", "C", "Mg", "Al", "Ca", "Sc", "Zn", "Ga", "Y", "Cd", "Hg", "Tl", "Pb"], "about": "r²SCAN in VASP 6.6.1 (our patched build): the stress of an ordered supercell, relaxed at the undoped lattice, over the host's stiffness. Against measured lattices, for 17 dopants in Si, Ge, diamond, GaAs, GaSb and two oxides, the median error in the strain over the dopants' density was 0.25 Å³, or 9%, with every sign right, which passed our check. In those oxides, Nb's in SrTiO₃ was 1% too large, and Sn's in In₂O₃ 37% too small. It has no layered host."}, {"for": ["Si", "Ge", "Sn"], "about": "r²SCAN in VASP 6.6.1 (our patched build): the stress of an ordered supercell, relaxed at the undoped lattice, over the host's stiffness. Against measured lattices, for 17 dopants in Si, Ge, diamond, GaAs, GaSb and two oxides, the median error in the strain over the dopants' density was 0.25 Å³, or 9%, with every sign right, which passed our check. In those oxides, Nb's in SrTiO₃ was 1% too large, and Sn's in In₂O₃ 37% too small. It has no layered host. "}]}, {"quantity": "the scattering potential for holes, in eV Å³", "methods_and_checks": ["Plane-wave PAW calculations in VASP 6.6.1 (our patched build) of ordered supercells with the undoped lattice, on r²SCAN's structures (with rVV10 in a layered host), with no spin–orbit coupling. Our own script unfolds their bands onto the host's. The array folds host states near the valence edge onto each other, and the dopant's self-consistent potential mixes them. The scattering potential is the root-mean-square matrix element between those that first become nearly level, about 0.26 eV from the edge and 0.73 Å⁻¹ apart, times the cell's volume. Where a second band is nearly level at the same wavevector, the mean includes the element with it too, which may be zero by symmetry. In the Born approximation the rate of scattering between them goes as its square. It isn't a mobility, and says nothing of scattering between other states. It's left out where the dopant mixes them strongly with further levels. It hasn't been checked against measurements."], "agreement": {"margin": 10.0, "all methods": {"on_each_pair's_order": {"agree": 12, "disagree": 0, "too_close_to_tell": 3}}, "r²SCAN against HSE06": {"on_each_pair's_order": {"agree": 12, "disagree": 0, "too_close_to_tell": 3}, "mean_difference": 0.667, "mean_absolute_difference_as_percent_of_the_mean_size": 4.6}, "TASK against HSE06": {"on_each_pair's_order": {"agree": 12, "disagree": 0, "too_close_to_tell": 3}, "mean_difference": 4.0, "mean_absolute_difference_as_percent_of_the_mean_size": 13.9}, "LAK against HSE06": {"on_each_pair's_order": {"agree": 12, "disagree": 0, "too_close_to_tell": 3}, "mean_difference": 3.67, "mean_absolute_difference_as_percent_of_the_mean_size": 11.6}}}, {"quantity": "the gap between the cell's own filled and empty bands, at the undoped lattice, in eV"}, {"quantity": "the scattering potential for electrons, in eV Å³", "methods_and_checks": ["Plane-wave PAW calculations in VASP 6.6.1 (our patched build) of ordered supercells with the undoped lattice, on r²SCAN's structures (with rVV10 in a layered host), with no spin–orbit coupling. Our own script unfolds their bands onto the host's. The array folds host states near the conduction edge onto each other, and the dopant's self-consistent potential mixes them. The scattering potential is the root-mean-square matrix element between those that first become nearly level, about 1.19 eV from the edge and 1.03 Å⁻¹ apart, times the cell's volume. Where a second band is nearly level at the same wavevector, the mean includes the element with it too, which may be zero by symmetry. In the Born approximation the rate of scattering between them goes as its square. It isn't a mobility, and says nothing of scattering between other states. It's left out where the dopant mixes them strongly with further levels. It hasn't been checked against measurements."], "agreement": {"margin": 10.0, "all methods": {"on_each_pair's_order": {"agree": 37, "disagree": 0, "too_close_to_tell": 8}}, "r²SCAN against HSE06": {"on_each_pair's_order": {"agree": 40, "disagree": 0, "too_close_to_tell": 5}, "mean_difference": -4.1, "mean_absolute_difference_as_percent_of_the_mean_size": 6.5}, "TASK against HSE06": {"on_each_pair's_order": {"agree": 28, "disagree": 0, "too_close_to_tell": 8}, "mean_difference": 3.22, "mean_absolute_difference_as_percent_of_the_mean_size": 16.0}, "LAK against HSE06": {"on_each_pair's_order": {"agree": 31, "disagree": 0, "too_close_to_tell": 5}, "mean_difference": 0.667, "mean_absolute_difference_as_percent_of_the_mean_size": 6.7}}}, {"quantity": "the Fermi level's depth into the conduction band, in eV", "methods_and_checks": ["Plane-wave PAW calculations in VASP 6.6.1 (our patched build) of ordered supercells with the undoped lattice, on r²SCAN's structures (with rVV10 in a layered host), with no spin–orbit coupling. Our own script unfolds their bands onto the host's. The rise of the absorption edge, or of the Fermi level over the valence edge, missed our check: for 10 donors in oxides and GaN, HSE06's was always above the measured one, by a median of 0.24 eV, or 82%, and the meta-GGAs' by 0.23 to 0.29 eV. It had the right order in 39 of the 41 pairs of one lab's samples that differ by over 0.05 eV. Between two shapes of cell, for 120 donors and acceptors in r²SCAN, the dopant's effect on the Fermi level differed by a median of 0.006 eV (2% of its depth), and for one in ten by over 0.04 eV (9%). Its effect on the mass differed by under 4% of the mass for nine in ten."], "agreement": {"margin": 0.03, "all methods": {"on_each_pair's_order": {"agree": 1, "disagree": 0}}, "r²SCAN against HSE06": {"on_each_pair's_order": {"agree": 1, "disagree": 0}, "mean_difference": -0.0655, "mean_absolute_difference_as_percent_of_the_mean_size": 4.5}, "TASK against HSE06": {"on_each_pair's_order": {"agree": 1, "disagree": 0}, "mean_difference": -0.142, "mean_absolute_difference_as_percent_of_the_mean_size": 9.7}, "LAK against HSE06": {"on_each_pair's_order": {"agree": 1, "disagree": 0}, "mean_difference": -0.211, "mean_absolute_difference_as_percent_of_the_mean_size": 14.4}}}, {"quantity": "the electrons' optical mass, in free electron masses", "methods_and_checks": ["Plane-wave PAW calculations in VASP 6.6.1 (our patched build) of ordered supercells with the undoped lattice, on r²SCAN's structures (with rVV10 in a layered host), with no spin–orbit coupling. Our own script unfolds their bands onto the host's. The masses missed our check against measured plasma energies: for 10 pairs of host and dopant, HSE06's median error was 32%, and the meta-GGAs' 19 to 34%. In HSE06, Mo in In₂O₃ got no mass, and counts as a miss. P in Ge was within 1%, Sn in In₂O₃ about 10% too light, C in GaAs 45% too heavy, and Nb in SrTiO₃ 65% too light. Two labs' masses for Al in ZnO themselves differ by a factor of 1.8. Between two shapes of cell, for 120 donors and acceptors in r²SCAN, the dopant's effect on the Fermi level differed by a median of 0.006 eV (2% of its depth), and for one in ten by over 0.04 eV (9%). Its effect on the mass differed by under 4% of the mass for nine in ten."], "agreement": {"margin": 0.02, "all methods": {"on_each_pair's_order": {"agree": 0, "disagree": 0, "too_close_to_tell": 1}}, "r²SCAN against HSE06": {"on_each_pair's_order": {"agree": 0, "disagree": 0, "too_close_to_tell": 1}, "mean_difference": 0.0105, "mean_absolute_difference_as_percent_of_the_mean_size": 4.1}, "TASK against HSE06": {"on_each_pair's_order": {"agree": 0, "disagree": 0, "too_close_to_tell": 1}, "mean_difference": 0.0275, "mean_absolute_difference_as_percent_of_the_mean_size": 10.8}, "LAK against HSE06": {"on_each_pair's_order": {"agree": 0, "disagree": 0, "too_close_to_tell": 1}, "mean_difference": 0.025, "mean_absolute_difference_as_percent_of_the_mean_size": 9.9}}}, {"quantity": "the electrons' optical mass over that of the undoped host's rigid bands with as many, less one, in %", "methods_and_checks": ["Plane-wave PAW calculations in VASP 6.6.1 (our patched build) of ordered supercells with the undoped lattice, on r²SCAN's structures (with rVV10 in a layered host), with no spin–orbit coupling. Our own script unfolds their bands onto the host's. Between two shapes of cell, for 120 donors and acceptors in r²SCAN, the dopant's effect on the Fermi level differed by a median of 0.006 eV (2% of its depth), and for one in ten by over 0.04 eV (9%). Its effect on the mass differed by under 4% of the mass for nine in ten."], "agreement": {"margin": 8.0, "all methods": {"on_each_pair's_order": {"agree": 0, "disagree": 0, "too_close_to_tell": 1}}, "r²SCAN against HSE06": {"on_each_pair's_order": {"agree": 0, "disagree": 0, "too_close_to_tell": 1}, "mean_difference": 1.0, "mean_absolute_difference_as_percent_of_the_mean_size": null}, "TASK against HSE06": {"on_each_pair's_order": {"agree": 0, "disagree": 0, "too_close_to_tell": 1}, "mean_difference": 1.0, "mean_absolute_difference_as_percent_of_the_mean_size": null}, "LAK against HSE06": {"on_each_pair's_order": {"agree": 0, "disagree": 0, "too_close_to_tell": 1}, "mean_difference": 1.0, "mean_absolute_difference_as_percent_of_the_mean_size": null}}}, {"quantity": "the rise of the vertical absorption edge with electrons, at the undoped lattice, in eV", "methods_and_checks": ["Plane-wave PAW calculations in VASP 6.6.1 (our patched build) of ordered supercells with the undoped lattice, on r²SCAN's structures (with rVV10 in a layered host), with no spin–orbit coupling. Our own script unfolds their bands onto the host's. None of these functionals has the carriers' dynamical screening, which narrows a real doped crystal's gap, and only the hybrid has part of their exchange. The rise of the absorption edge, or of the Fermi level over the valence edge, missed our check: for 10 donors in oxides and GaN, HSE06's was always above the measured one, by a median of 0.24 eV, or 82%, and the meta-GGAs' by 0.23 to 0.29 eV. It had the right order in 39 of the 41 pairs of one lab's samples that differ by over 0.05 eV."], "agreement": {"margin": 0.03, "all methods": {"on_each_pair's_order": {"agree": 1, "disagree": 0}}, "r²SCAN against HSE06": {"on_each_pair's_order": {"agree": 1, "disagree": 0}, "mean_difference": -0.033, "mean_absolute_difference_as_percent_of_the_mean_size": 2.3}, "TASK against HSE06": {"on_each_pair's_order": {"agree": 1, "disagree": 0}, "mean_difference": -0.127, "mean_absolute_difference_as_percent_of_the_mean_size": 8.8}, "LAK against HSE06": {"on_each_pair's_order": {"agree": 1, "disagree": 0}, "mean_difference": -0.197, "mean_absolute_difference_as_percent_of_the_mean_size": 13.7}}}]}